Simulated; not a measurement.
{"formula": "C8H18N12", "space_group": "P-1", "property": "Bader charges", "method": {"name": "r²SCAN+rVV10, with Bader's analysis of the density", "program": "our DFT code", "known_error": "In our tests on over 100 crystals, our DFT code's and VASP's mean charges of an element differed by 0.01 e in the median, and by about 0.3 e at most, in perchlorates, where our DFT code's match a calculation with all the electrons."}, "notes": ["Sites are numbered by element in the order of the structure's list, and are given only where an element's atoms differ by 0.05 e or more.", "A Bader charge is not an oxidation state: in a salt it's usually smaller, and in an alloy it also counts how the atoms share the space.", "Our own script averages the atoms' charges, and gives any maximum of the density on a bond between two like atoms of a non-metal or metalloid to those atoms.", "The remaining notes are on the crystal's structure and ground state.", "In a crystal of molecules, the gap in r²SCAN+rVV10 was typically 35 to 45% narrower than by G₀W₀ in our tests."], "values": {"mean_charges_e": {"C": 0.61, "H": 0.21, "N": -0.72}, "charges_of_unlike_sites_e": {"C1": 0.26, "C2": 1.57, "C3": 0.3, "C4": 0.28, "C5": 0.25, "C6": 0.3, "C7": 0.3, "C8": 1.63, "H1": 0.03, "H2": 0.47, "H3": 0.08, "H4": 0.54, "H5": 0.08, "H6": 0.47, "H7": 0.06, "H8": 0.05, "H9": 0.08, "H10": 0.06, "H11": 0.09, "H12": 0.06, "H13": 0.06, "H14": 0.5, "H15": 0.51, "H16": 0.07, "H17": 0.55, "H18": 0.05, "N1": -0.81, "N2": -1.31, "N3": -0.16, "N4": -1.1, "N5": -0.15, "N6": -0.8, "N7": -0.75, "N8": -0.2, "N9": -1.05, "N10": -0.1, "N11": -0.9, "N12": -1.36}, "mean_basin_volumes_Å3": {"C": 7.2, "H": 5.0, "N": 13.6}}, "structure": {"cell": {"a": 8.683, "b": 8.87, "c": 9.462, "alpha": 67.64, "beta": 85.19, "gamma": 71.12}, "sites": [["C", "2i", 0.0472, 0.3452, 0.2289], ["C", "2i", 0.1324, 0.0515, 0.7818], ["C", "2i", 0.1455, 0.4415, 0.2689], ["C", "2i", 0.2649, 0.2355, 0.0782], ["C", "2i", 0.2708, 0.0841, 0.3539], ["C", "2i", 0.3409, 0.3641, 0.0933], ["C", "2i", 0.3801, 0.1877, 0.3616], ["C", "2i", 0.4047, 0.3874, 0.6975], ["H", "2i", 0.0232, 0.5804, 0.8795], ["H", "2i", 0.0353, 0.7606, 0.3823], ["H", "2i", 0.0349, 0.6962, 0.6822], ["H", "2i", 0.0883, 0.1171, 0.1955], ["H", "2i", 0.1079, 0.5771, 0.1943], ["H", "2i", 0.1373, 0.2847, 0.6366], ["H", "2i", 0.1312, 0.431, 0.3873], ["H", "2i", 0.1869, 0.2871, 0.9752], ["H", "2i", 0.1919, 0.0643, 0.4506], ["H", "2i", 0.2825, 0.4951, 0.0135], ["H", "2i", 0.3398, 0.9605, 0.3472], ["H", "2i", 0.3566, 0.117, 0.0804], ["H", "2i", 0.3801, 0.1925, 0.4752], ["H", "2i", 0.4138, 0.1426, 0.8214], ["H", "2i", 0.43, 0.7932, 0.1319], ["H", "2i", 0.4707, 0.3265, 0.072], ["H", "2i", 0.4464, 0.4562, 0.289], ["H", "2i", 0.5056, 0.1313, 0.3355], ["N", "2i", 0.0528, 0.9362, 0.8419], ["N", "2i", 0.0849, 0.1927, 0.6504], ["N", "2i", 0.1443, 0.8136, 0.9658], ["N", "2i", 0.1636, 0.1879, 0.2126], ["N", "2i", 0.2429, 0.6086, 0.5272], ["N", "2i", 0.27, 0.0035, 0.8644], ["N", "2i", 0.2701, 0.4391, 0.6096], ["N", "2i", 0.2718, 0.8538, 0.979], ["N", "2i", 0.3202, 0.3659, 0.249], ["N", "2i", 0.3502, 0.6622, 0.5609], ["N", "2i", 0.4539, 0.5252, 0.6687], ["N", "2i", 0.4796, 0.2269, 0.7932]], "relaxed_in": "r²SCAN+rVV10", "starting_structure": "a measured one from the Crystallography Open Database"}, "ground_state": {"method": "r²SCAN+rVV10", "program": "our DFT code", "energy_above_hull_meV_per_atom": 212, "magnetic_order": "none"}, "notes_on_the_results": {"notes": ["The basins leave out 3% of the cell, where the density is under 0.001 electrons per bohr³.", "The remaining notes are on the crystal's structure and ground state.", "Its volume ends 5% smaller than in the measured structure from which it began. The calculation leaves out thermal and zero-point expansion."]}, "run_times": {"this_property": ["Our DFT code, r²SCAN+rVV10 single point with Bader charges (76 atoms, 72 k-points): 66 s on 16 vCPUs (Intel Xeon)."]}}